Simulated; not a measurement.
{"fragment": "IrCl(CO)3", "formula": "IrC3O3Cl", "covered_by": "C2H5*, 4 in the cell, or 3.9 a nm²", "face": "IrAl(110)", "about": "Part of a network of reactions for the thermal atomic layer deposition of IrAl on itself. The slab was cut from the crystal at rev-vdW-DF2's lattice (a = 3.006 Å), and is 6.5 Å thick, with its lowest 50% of atoms held and Al and Ir outermost. In rev-vdW-DF2 it had the lowest surface energy, by only 1 to 3%, of 8 endings of 5 low-index faces that aren't polar, each in its smallest cell, at chemical potentials midway between those of the film's equilibria with its two neighbouring solids. In rev-vdW-DF2's tests of this slab with Cl, CO and an adatom, a finer k-mesh than the energies' moved an energy of adsorption by up to 0.04 eV (2.2%), a wider cell (where the site was the same) by 0.02 eV (1.0%), and more held layers by 0.08 eV (4.1%), where the percentages are of those energies' mean size.", "method": "Plane-wave PAW DFT in our DFT code. rev-vdW-DF2 made the structures and vibrations, from starts that learned potentials proposed, and r²SCAN+rVV10, optB88-vdW and RPBE are single points on those structures. optB88-vdW is close kin to rev-vdW-DF2, so their agreement shows little. RPBE has no dispersion, so it binds large fragments too weakly, to the slab and to each other. A star marks what is adsorbed. Energies are electronic, with no zero-point energy unless they say so. PET-MAD ran with D3 dispersion. The slab is Al32Ir32, with its lowest 32 atoms held, in a cell of 1.02 nm² by 25 Å, with a dipole correction. Its k-mesh is 2×2 shifted for structures and 3×3 for energies, which are extrapolated from a Gaussian smearing of 0.2 eV. Each energy had a search for lower electronic states. rev-vdW-DF2's also tested for a magnet, and the other methods have spin only where it found one. In a bond or a structure the slab's atoms are marked (s) and the layer's (l), and z is from the slab's highest atom under the layer alone. Atoms count as bonded within 1.22 times the sum of their covalent radii plus 0.1 Å, and hollows of different stacking aren't told apart. Wavenumbers are with the slab held still, so by the reduced mass the stretch of a bond to one of its atoms is too low, by up to about half where that atom is much the lighter. The layer is held still too, so the stretch of a heavy atom's bond to one of its light atoms can be several times too low. The layer's copies are spectators, and whatever the equation names is added to them. Every structure has that same count, which stay whole on the slab but are arranged anew, and its energy is taken against the layer alone, as its own search arranged it, which needn't be the lowest way. What is added can squeeze the spectators into the rest of a small cell, which can cost more than on a wide face at this coverage. Only a metal atom that is added, bare or in a complex, may bond to spectators, and not if one of its ligands is their like. Any other bond to one counts as another species, and so as another step. Whether such a layer would form, or last at a process's temperature, isn't tested here.", "the_layer_alone_in_rev-vdW-DF2": {"copies_by_their_bonds": {"C to 1 Ir": 4}}, "known_errors": ["Against 9 binding energies of H, O and small molecules on Ru, Rh and Ir, derived from measurements, the mean absolute error was 0.33 eV (29% of the mean size) in rev-vdW-DF2, 0.49 (43%) in r²SCAN+rVV10, 0.33 (29%) in optB88-vdW and 0.29 (25%) in RPBE. In rev-vdW-DF2, all of them were too strong. RPBE's error is mostly that of NH₃ and two alkanes, which it binds too weakly or not at all. In rev-vdW-DF2, 7 differences between them of over 0.2 eV (0.61 on average) were 25% off, and 100% had the right sign. So rev-vdW-DF2 missed our pass mark (0.2 eV and 25%, with differences under 50% off and 85% right in sign). Trends between faces are barely tested. No measured case had a halogen, a precursor or a large ligand, or was on Mo or a compound.", "In all 26 whole reactions that were checked against tabulated enthalpies (of metal halides, carbonyls and RuO₄), all four methods put the way from the gaseous precursor to the film too far uphill, by a mean 1.6 to 1.9 eV a molecule (47% to 57% of the mean size). Their spread doesn't show this error, and how it's shared among the steps is unknown.", "That check is of clean faces. Among spectators only two values were checked, water's binding among O on Ru and CO's barrier to burning among O on Rh (with 0.44 of a layer, against the measured 0.5), and the mean absolute error was 0.18 eV (20% of the mean size) in rev-vdW-DF2, 0.33 (37%) in r²SCAN+rVV10, 0.18 (21%) in optB88-vdW and 0.27 (30%) in RPBE. These are too few for a pass.", "A lower arrangement may exist. A fragment that is no step's reactant has seldom had such a start.", "Of 161 random states and tops on covered faces, a search twice as long from another seed found one lower by over 0.1 eV for 29 (18%), by 1.12 eV at most, and only a higher one for 25. It found one for 1 of the 2 that had none.", "In 14 random cases with no spin in the narrower cells, VASP's r²SCAN+rVV10 gave the saddles' heights over their two ends within 0.008 eV of this program's on average (1.0% of their mean size), and 0.04 eV at worst."], "search": "The learned potential PET-MAD relaxed 56 starts, and then 32 changes to the lowest. The starts brought the free molecule down onto the layer or into a hole in it, or took its poses from the clean face, so a lower form may lie behind a barrier. One more had DFT's state on the clean face, held while the spectators settled. Some were set aside, as it broke up (1 start). Another learned potential relaxed the lowest again. DFT relaxed 6 of the proposed structures.", "reaction": "IrCl(CO)3(g) → IrCl(CO)3*", "its_energy_eV": {"covered": {"rev-vdW-DF2": -2.91, "r²SCAN+rVV10": -3.47, "optB88-vdW": -2.73, "RPBE": -0.24, "range": "3.23 eV, 138% of their mean size (0.74 eV without RPBE)", "signs": "agree"}, "clean": {"rev-vdW-DF2": -3.05, "r²SCAN+rVV10": -3.49, "optB88-vdW": -2.91, "RPBE": -1.36}}, "rise_from_the_clean_face_eV": {"rev-vdW-DF2": 0.14, "r²SCAN+rVV10": 0.01, "optB88-vdW": 0.18, "RPBE": 1.11, "range": "1.10 eV, 306% of their mean size (0.17 eV without RPBE)", "signs": "too near zero to tell"}, "in_rev-vdW-DF2": {"bonded": "Ir to 1 Al and 2 Ir; C to 1 Ir (×2); Cl to 2 Al and 1 Ir", "bonded_on_the_clean_face": "Ir to 1 Al and 2 Ir; C to 1 Al and 1 Ir; O to 1 Al; C to 1 Ir; Cl to 1 Al and 1 Ir", "bonds_to_the_slab_Å": {"Ir1–Al(s)": [2.61], "Ir1–Ir(s)": [2.79, 2.83], "C4–Ir(s)": [2.06], "C6–Ir(s)": [2.04], "Cl8–Ir(s)": [2.5], "Cl8–Al(s)": [2.71, 2.74]}, "own_bonds_Å": {"Ir1–C2": 1.88, "C2–O3": 1.16, "Ir1–C4": 1.96, "C4–O5": 1.2, "Ir1–C6": 2.03, "C6–O7": 1.19, "Ir1–Cl8": 2.72}, "bader_charge_e": -1.34, "bader_charges_e": {"Ir1": 0.14, "C2": 0.93, "O3": -1.1, "C4": 0.71, "O5": -1.13, "C6": 0.77, "O7": -1.12, "Cl8": -0.55}, "work_function_eV": {"the_layer_alone": 4.53, "with_it": 5.24}, "wavenumbers_cm-1": "48 60 72 81 119 124 151 155 196 212 229 235 376 423 451 458 468 492 507 538 614 1692 1738 1993", "to_the_nearest_spectators_Å": ["O7–H(l) 2.37", "Cl8–H(l) 2.42", "Cl8–H(l) 2.44"], "structure_Å": "Ir1 0.00 0.00 2.15; C2 0.17 -0.41 3.97; O3 0.29 -0.74 5.08; C4 -1.93 -0.29 1.95; O5 -2.90 -0.27 2.67; C6 0.34 2.00 1.99; O7 0.56 2.84 2.81; Cl8 2.72 -0.11 1.99; Al(s) 1.07 -0.84 -0.07; Ir(s) -1.58 -0.73 -0.03; Ir(s) 0.20 1.79 -0.03; Al(s) 2.81 1.71 -0.02; Ir(s) 3.75 -0.83 -0.16; H(l) -1.41 3.93 2.05; H(l) 4.97 0.66 2.41; H(l) 1.65 -2.27 2.41"}, "doubts": ["Some of these results are doubtful; see the notes after them."], "notes_on_the_results": {"doubts": ["In rev-vdW-DF2 4 of 5 starts of IrCl(CO)3* on the clean face didn't stay as they were. The lowest of those became Ir(CO)3* + Cl*, 0.40 eV below the given state, which may be short-lived.", "On PET-MAD 47 of 112 starts of IrCl(CO)3* on the clean face broke up, so it may split as it lands. Its state is only the lowest that stayed whole."]}, "run_times": ["a search for a fragment's layers with the learned potential PET-MAD (134 atoms): 3,719 s on 16 vCPUs (AMD EPYC).", "anneals by molecular dynamics, and relaxations with a learned potential, and not DFT (92 atoms): 114 s on one shared H100.", "relaxations with a learned potential, and not DFT, 2 runs (92 to 100 atoms): 2 s each on one shared H100.", "rev-vdW-DF2 relaxation of a slab in our DFT code, 10 runs (92 to 100 atoms): 111 to 537 s each on 16 vCPUs (AMD EPYC, Intel Xeon).", "rev-vdW-DF2 single point on a slab in our DFT code, with a search for lower electronic states, 7 runs (92 to 100 atoms): 30 to 466 s each on 16 vCPUs (AMD EPYC, Intel Xeon).", "a search for a fragment's poses with the learned potential PET-MAD (72 atoms): 858 s on 16 vCPUs (AMD EPYC).", "a search for a fragment's poses among spectators with the learned potential PET-MAD (100 atoms): 1,555 s on 16 vCPUs (Intel Xeon).", "a search for spectators' places around a held fragment with the learned potential PET-MAD (100 atoms): 144 s on 16 vCPUs (AMD EPYC).", "r²SCAN+rVV10 single point on a slab in our DFT code, with a search for lower electronic states, 4 runs (92 to 100 atoms): 92 to 225 s each on 16 vCPUs (AMD EPYC, Intel Xeon).", "optB88-vdW single point on a slab in our DFT code, with a search for lower electronic states, 4 runs (92 to 100 atoms): 60 to 91 s each on 16 vCPUs (AMD EPYC, Intel Xeon).", "RPBE single point on a slab in our DFT code, with a search for lower electronic states, 4 runs (92 to 100 atoms): 33 to 109 s each on 16 vCPUs (AMD EPYC, Intel Xeon).", "rev-vdW-DF2 force constants of an adsorbate by finite differences in our DFT code, 2 runs (100 atoms): 295 to 429 s each on 16 vCPUs (AMD EPYC, Intel Xeon).", "rev-vdW-DF2 relaxation with a molecule's height held in our DFT code, with the learned potential PET-MAD choosing the steps, 2 runs (100 atoms): 322 to 526 s each on 16 vCPUs (Intel Xeon)."]}